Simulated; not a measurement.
{"title": "The binding of C–Cl pairs in Cu", "host": {"structure": "face-centred cubic", "space_group": "Fm-3m (225)", "sites_in_the_supercell": 108, "its_shortest_side_Å": 10.7}, "method": "Plane-wave PAW DFT in VASP 6.6.1, at 0 K and with no zero-point energy, in one periodic supercell of the ideal crystal. The learned potential PET-MAD proposed starts, and r²SCAN relaxed them. PBEsol and RPBE are single points on those structures, scaled to each one's own volume, and might themselves prefer others. All three share r²SCAN's corrections for a denser k-mesh and for elastic images. Relaxations were at a fixed lattice, at 420 eV on a 2×2×2 shifted mesh. The pairs' began shaken, and any symmetry that they nearly ended with was then made exact. The guests' values are from final single points at 500 eV, on a 4×4×4 shifted mesh, with Gaussian smearing of 0.2 eV extrapolated to none. The denser mesh is 6×6×6 shifted, with r²SCAN's density held, so VASP warns of its stress and forces, which aren't used. The potential relaxed 33 placings of the pair, and r²SCAN 3 of those: the nearest few, and the potential's lowest. So a lower form, or a bound one further apart, can have been missed. Sites are compared without the correction for images, with a replaced atom going to the bulk. No run with a guest had spin.", "definitions": "A binding energy is the total energy of the two lone guests' cells, less that of the pair's cell and the perfect one, so it's positive where they attract. It's corrected for each cell's elastic energy with its periodic images, by point dipoles in an anisotropic continuum, from r²SCAN's stresses and stiffness in all three methods. Each guest is on the site that r²SCAN found lowest for it alone, of those listed as tried, and may shift in a pair. Only the lowest place of each sort is given, and another, such as a second kind of void, can lie within 0.03 eV. The host lacks only the atoms that the guests replace. No further vacancy, antisite or third guest takes part, and nothing precipitates, though any of those may lie far lower. Spins are collinear, with no spin–orbit coupling. A relaxation volume is that by which the free crystal would swell, and a moment is that in the atom's own sphere. A guest's neighbours are the host's atoms up to 0.35 Å beyond its nearest. A lone guest's offset of under 0.1 Å from its site may only be left from a shaken start.", "lab_check": "Pairs of a substitutional and an interstitial guest missed our mark against measurements. For O with Ti, V and Ta in Nb, r²SCAN binds too weakly by 0.19, 0.14 and 0.24 eV (27, 25 and 80%), so its mean error is 37% of their mean binding, where the mark was 30%. The signs and the order are right. Those measurements (Lauf and Altstetter, Acta Metall. 27, 1979) rest on a model of trapping in alloys of a few per cent. No other host, and no interstitial but O, was checked.", "known_errors": "The cell's size is probably the largest error. Going from 108 to 256 atoms moved r²SCAN's binding energy of the closest pair by 0.004 eV (2%) for Al–Al in Cu and 0.005 (10%) for Cu–Cu in Al, but by 0.08 (48%) for Ti–O in Al, whose greatest fell by 0.06 (60%). So one of under about 0.1 eV may be the cell's, even where the methods agree. Relaxing at the coarser settings can leave 0.02 eV, which is 20% of a weak binding of 0.1 eV. In five cases, denser meshes moved r²SCAN's by up to 0.024 eV (at most 14% of a case's largest), and the other two methods', with the shared correction, by up to 0.04 (at most 42%). In two, a higher cutoff with harder datasets moved them by up to 0.008 eV (5%). Those tests moved a lone guest's relaxation volume by up to 1.3 Å³ (20%). A harder search with the same potential, from another seed, found no lower pair in 6 of 6 cases. All these tests were in Al or Cu, but for one of the self-consistent mesh in Mo. Halving the smearing moves a binding energy by 0.005 eV on average (5% of a weak one), and by up to 0.025. No second code has repeated these values.", "host's_volume_per_atom_Å³": {"r²SCAN": 11.39, "PBEsol": 11.31, "RPBE": 12.41}, "lone_guests_in_r²SCAN": {"C": {"site": "between the sites", "other_sites_tried_eV_above_it": {"off-centre in a vacancy of Cu": 0.98}, "neighbours_Å": "6 Cu at 1.91", "Bader_charge": -0.93, "relaxation_volume_Å³": 9.6, "principal_elastic_dipoles_eV": [9.8, 9.8, 9.8]}, "Cl": {"site": "in place of Cu", "other_sites_tried_eV_above_it": {"between the sites": 2.42}, "neighbours_Å": "2 Cu at 2.59, 3 Cu at 2.60, 2 Cu at 2.62, 2 Cu at 2.63, 1 Cu at 2.64, 2 Cu at 2.65", "off_its_site_Å": 0.04, "Bader_charge": -0.61, "relaxation_volume_Å³": 8.8, "principal_elastic_dipoles_eV": [8.9, 9.0, 9.0]}}, "pairs": [{"distance_Å": 2.74, "binding_energy_eV": {"r²SCAN": -0.288, "PBEsol": -0.364, "RPBE": -0.296}, "of_which_the_corrections_eV": {"for_images": 0.05, "to_the_densest_mesh": -0.013}, "r²SCAN": {"shared_neighbours": 0, "change_in_relaxation_volume_Å³": 1.9, "host's_largest_move_Å": 0.31, "C": {"neighbours_Å": "1 Cu at 1.86, 4 Cu at 1.89", "Bader_charge": -0.82}, "Cl": {"neighbours_Å": "4 Cu at 2.28", "off_its_site_Å": 0.72, "Bader_charge": -0.6}}}, {"distance_Å": 3.38, "binding_energy_eV": {"r²SCAN": 0.23, "PBEsol": 0.184, "RPBE": 0.183}, "of_which_the_corrections_eV": {"for_images": 0.041, "to_the_densest_mesh": -0.022}, "r²SCAN": {"shared_neighbours": 0, "change_in_relaxation_volume_Å³": 0.6, "host's_largest_move_Å": 0.17, "C": {"neighbours_Å": "3 Cu at 1.90, 3 Cu at 1.93", "Bader_charge": -0.96}, "Cl": {"neighbours_Å": "3 Cu at 2.39, 6 Cu at 2.65", "off_its_site_Å": 0.34, "Bader_charge": -0.6}}}, {"distance_Å": 3.93, "binding_energy_eV": {"r²SCAN": 0.005, "PBEsol": 0.001, "RPBE": 0.006}, "of_which_the_corrections_eV": {"for_images": 0.034, "to_the_densest_mesh": -0.028}, "r²SCAN": {"shared_neighbours": 1, "change_in_relaxation_volume_Å³": 0.2, "host's_largest_move_Å": 0.17, "C": {"neighbours_Å": "1 Cu at 1.89, 1 Cu at 1.90, 3 Cu at 1.91, 1 Cu at 1.93", "Bader_charge": -0.93}, "Cl": {"neighbours_Å": "1 Cu at 2.48, 4 Cu at 2.55, 1 Cu at 2.56, 1 Cu at 2.62, 2 Cu at 2.70, 2 Cu at 2.73, 1 Cu at 2.78", "off_its_site_Å": 0.18, "Bader_charge": -0.61}}}], "greatest_binding_energy_of_these_eV": {"r²SCAN": 0.23, "PBEsol": 0.184, "RPBE": 0.183}, "the_methods'_agreement": {"the_closest_form": "repels in r²SCAN, PBEsol and RPBE", "each_method's_lowest_form": "attracts in r²SCAN, PBEsol and RPBE", "methods_that_prefer_another_form_than_r²SCAN's_by_over_0.02_eV": "none"}, "pairing_constant": {"about": "The number of pairs over the product of the lone guests' numbers, all three counted per host atom, in a dilute solution at equilibrium. It's summed over the listed forms that bind, each by its number of orientations, and has no vibrational or magnetic entropy, so it's good only to an order of magnitude at best. It's less sure where a lone guest rattles on its site, as F does in Cu, whose 24 orientations could as well count as one. The guests may not move fast enough to reach it.", "log10_at_100_°C": {"r²SCAN": 4.0, "PBEsol": 3.4, "RPBE": 3.4}, "log10_at_400_°C": {"r²SCAN": 2.7, "PBEsol": 2.3, "RPBE": 2.3}}, "atoms_near_r²SCAN's_lowest_pair_Å": "C 0.00 0.00 0.00; Cl 1.95 1.95 -1.95; Cu -0.10 -0.10 -1.89; Cu 1.89 -0.10 0.10; Cu -0.10 1.89 0.10; Cu -1.93 -0.04 0.04; Cu -0.04 -1.93 0.04; Cu -0.04 -0.04 1.93; Cu 3.63 3.63 -1.74; Cu 3.63 1.74 -3.63; Cu 1.74 3.63 -3.63; Cu 3.61 -0.11 -1.76; Cu 3.61 1.76 0.11; Cu -0.11 3.61 -1.76; Cu 1.76 3.61 0.11; Cu 1.76 -0.11 -3.61; Cu -0.11 1.76 -3.61; Cu -1.85 1.77 -1.77; Cu 1.77 -1.85 -1.77; Cu 1.77 1.77 1.85; Cu -1.87 -1.87 -1.78; Cu -1.84 -1.84 1.84; Cu -1.87 1.78 1.87; Cu 1.78 -1.87 1.87", "doubts": ["Some of these results are doubtful; see the notes after them."], "notes_on_the_results": {"doubts": ["At 3.93 Å, the correction to the densest mesh is over half the size of r²SCAN's binding energy, and a denser one could change it again. The methods share that correction, so their agreement doesn't test it."]}, "run_times": ["a reference's energy against its size, by r²SCAN in VASP (1 atoms): 138 s on 32 vCPUs (AMD EPYC).", "a reference's energy against its size, by PBEsol in VASP (1 atoms): 50 s on 32 vCPUs (AMD EPYC).", "a reference's energy against its size, by RPBE in VASP (1 atoms): 55 s on 32 vCPUs (AMD EPYC).", "a relaxation by r²SCAN at the quick settings, in VASP, 13 runs (108 to 109 atoms): 539 to 4,954 s each on 32 vCPUs (AMD EPYC, Intel Xeon).", "the strained host, for its stiffness, by r²SCAN in VASP, 6 runs (1 atoms): 391 to 592 s each on 32 vCPUs (AMD EPYC).", "tests of the perfect cell for a distortion and a moment, by r²SCAN in VASP (108 atoms): 4,659 s on 32 vCPUs (AMD EPYC).", "a single point by r²SCAN at the final settings, and on a denser mesh with its density held, in VASP, 9 runs (108 to 109 atoms): 1,331 to 10,947 s each on 32 vCPUs (AMD EPYC, Intel Xeon).", "a search with the learned potential PET-MAD, 8 runs: 39 to 223 s each on 8 vCPUs (AMD EPYC, Intel Xeon).", "a single point by PBEsol at the final settings, in VASP, 6 runs (108 to 109 atoms): 366 to 2,267 s each on 32 vCPUs (AMD EPYC, Intel Xeon).", "a single point by RPBE at the final settings, in VASP, 6 runs (108 to 109 atoms): 449 to 2,907 s each on 32 vCPUs (AMD EPYC, Intel Xeon)."]}